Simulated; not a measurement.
{"formula": "Li2SrGeO2S2", "space_group": "C2", "property": "Bader charges", "method": {"name": "r²SCAN, with Bader's analysis of the density", "program": "our DFT code", "known_error": "In our tests on over 100 crystals, our DFT code's and VASP's mean charges of an element differed by 0.01 e in the median, and by about 0.3 e at most, in perchlorates, where our DFT code's match a calculation with all the electrons."}, "notes": ["A Bader charge is not an oxidation state: in a salt it's usually smaller, and in an alloy it also counts how the atoms share the space.", "Our own script averages the atoms' charges, and gives any maximum of the density on a bond between two like atoms of a non-metal or metalloid to those atoms.", "The remaining notes are on the crystal's structure and ground state.", "The gap in r²SCAN is typically 20 to 30% too narrow, by our tests."], "caution": "The crystal's structure or ground state is in some doubt; see the notes after the results.", "structure": {"cell": {"a": 9.163, "b": 5.259, "c": 6.496, "beta": 116.74}, "sites": [["Li", "4c", 0.1735, 0, 0.522], ["Sr", "2a", 0, 0.2909, 0], ["Ge", "2b", 0, 0.5261, 0.5], ["O", "4c", 0.1331, 0.3375, 0.4383], ["S", "4c", 0.1161, 0.7745, 0.8095]], "relaxed_in": "r²SCAN", "starting_structure": "a calculated one from the Open Quantum Materials Database"}, "values": {"mean_charges_e": {"Li": 0.89, "Sr": 1.62, "Ge": 1.92, "O": -1.44, "S": -1.22}, "mean_basin_volumes_Å3": {"Li": 3.3, "Sr": 19.3, "Ge": 10.2, "O": 18.0, "S": 33.8}}, "ground_state": {"method": "r²SCAN", "program": "our DFT code", "energy_above_hull_meV_per_atom": 56, "magnetic_order": "none"}, "notes_on_the_results": {"notes": ["The remaining notes are on the crystal's structure and ground state.", "The crystal's relaxation moved far from the starting structure."]}, "run_times": {"this_property": ["Our DFT code, r²SCAN single point with Bader charges (8 atoms, 288 k-points): 27 s on 4 vCPUs (Intel Xeon)."]}}